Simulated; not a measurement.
{"formula": "PdAu6Al2", "space_group": "C2/m", "property": "electric field gradients and quadrupole couplings", "method": {"name": "r²SCAN", "program": "our DFT code", "known_error": "These runs use's own PAW data, which differ from the ground state's."}, "notes": ["The gradients are for atoms at rest. Vzz is the tensor's principal value of largest size. A coupling is the size of eQVzz/h, for the isotope's tabulated quadrupole moment Q (Stone, IAEA, INDC(NDS)-0833, 2021). A site's number counts its element's sites in the structure's order.", "Spin–orbit coupling is left out, which can move the gradients at and beside Au. In our tests it moved some heavy elements' by next to nothing, and Bi's in Bi₂Se₃ by over half."], "caution": "Some of these results are doubtful; see the notes after them.", "values": {"sites": {"Pd": {"Vzz_1e21_V_per_m2": -5.82, "asymmetry": 0.16, "isotope": "105Pd", "quadrupole_coupling_size_MHz": 92.9, "highest_NQR_line_MHz": 27.7}, "Au1": {"Vzz_1e21_V_per_m2": 13.0, "asymmetry": 0.6, "Vzz_axis": "along b", "isotope": "197Au", "quadrupole_coupling_size_MHz": 172, "highest_NQR_line_MHz": 91.0}, "Au2": {"Vzz_1e21_V_per_m2": -11.8, "asymmetry": 0.04, "Vzz_axis": "at 88° to its shortest bond (to Al)", "isotope": "197Au", "quadrupole_coupling_size_MHz": 156, "highest_NQR_line_MHz": 78.0}, "Au3": {"Vzz_1e21_V_per_m2": -5.29, "asymmetry": 1.0, "isotope": "197Au", "quadrupole_coupling_size_MHz": 70.0, "highest_NQR_line_MHz": 40.4}, "Al": {"Vzz_1e21_V_per_m2": 0.66, "asymmetry": 0.79, "isotope": "27Al", "quadrupole_coupling_size_MHz": 2.33, "highest_NQR_line_MHz": 0.637}}}, "structure": {"cell": {"a": 12.595, "b": 3.754, "c": 6.568, "beta": 106.58}, "sites": [["Pd", "2a", 0, 0, 0], ["Au", "4i", 0.0997, 0, 0.6582], ["Au", "4i", 0.2073, 0, 0.3357], ["Au", "4i", 0.3344, 0, 0.0034], ["Al", "4i", 0.4477, 0, 0.6925]], "relaxed_in": "r²SCAN", "starting_structure": "a calculated one from the Alexandria database"}, "ground_state": {"method": "r²SCAN", "program": "our DFT code", "energy_above_hull_meV_per_atom": 49, "magnetic_order": "none"}, "notes_on_the_results": {"notes": ["By Löwdin's projections in our DFT code, Au1's d orbitals hold 9.67 electrons, and dxy + dx²−y² − (dxz + dyz)/2 − dz² is +0.02, with z along the axis of Vzz; Au2's d orbitals hold 9.69 electrons, and dxy + dx²−y² − (dxz + dyz)/2 − dz² is −0.03, with z along the axis of Vzz; Au3's d orbitals hold 9.72 electrons, and dxy + dx²−y² − (dxz + dyz)/2 − dz² is −0.02, with z along the axis of Vzz. These counts move charge from anions to cations, so they compare only between sites with like neighbours, and to about 0.03 electron. A positive imbalance makes Vzz more positive, but uneven p orbitals, which aren't counted, often outweigh it.", "The gradient at Pd is what is left of large parts that cancel. In our repeats of gradients over 0.3 × 10²¹ V/m² that passed our other checks, our DFT code's and VASP's sizes differed by over a quarter at 3 of 36 sites of Pd.", "The gradient at Au1, Au2 and Au3 is less sure than the known error says. Those of linear gold(I) were 11 to 38% too small, and those of square-planar gold(III) up to 1.9 mm/s off, most of all where the measured one is near zero.", "At Pd and Al, a coarser mesh of k-points may change the gradient by up to a quarter, or by 0.04 × 10²¹ V/m² where it is small.", "Where the asymmetry is near 1, Vzz's sign and axis say little.", "The remaining notes are on the crystal's structure and ground state.", "Another structure of this formula, one from Alexandria in space group Fmmm, lies 11 meV per atom below the crystal."]}, "run_times": {"this_property": ["Our DFT code, r²SCAN single point with electric field gradients (9 atoms, 3,024 k-points): 2.5 min on 16 vCPUs (Intel Xeon).", "Our DFT code, r²SCAN single point with electric field gradients on a coarser k-mesh as a check (9 atoms, 1,280 k-points): 2.0 min on 4 vCPUs (Intel Xeon).", "Our DFT code, r²SCAN single point (9 atoms, 640 k-points): 19 s on 16 vCPUs (Intel Xeon).", "Together these used 54 vCPU-minutes."]}}